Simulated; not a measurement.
{"formula": "ScTaN2", "space_group": "P6_3/mmc", "property": "band gap", "method": {"name": "HSE06, without phonons or spin–orbit coupling, but for the values that name the coupling", "program": "dft"}, "notes": ["The change that spin–orbit coupling makes to the gap is from HSE06 made self-consistent with it."], "caution": "Some of these results are doubtful; see the notes after them.", "structure": {"cell": {"a": 3.058, "c": 10.591}, "sites": [["Sc", "2a", 0, 0, 0], ["Ta", "2c", "1/3", "2/3", 0.25], ["N", "4f", "1/3", "2/3", 0.6241]], "relaxed_in": "r²SCAN", "starting_structure": "a calculated one from the Materials Project"}, "values": {"band_gap_eV": 0.16, "gap_type": "indirect", "valence_top_at": "Γ", "conduction_bottom_at": "M", "least_direct_gap_eV": 0.33, "least_direct_gap_at": "Γ", "band_gap_with_spin_orbit_eV": 0.16, "gap_type_with_spin_orbit": "indirect, but nearly direct", "least_direct_gap_with_spin_orbit_eV": 0.17}, "ground_state": {"method": "r²SCAN", "program": "dft", "energy_above_hull_meV_per_atom": 0, "band_gap_eV": 0.0, "band_gap_with_spin_orbit_eV": 0.0, "magnetic_order": "none"}, "notes_on_the_results": {"notes": ["In so narrow a gap the coupling may have inverted the bands, which this calculation doesn't check.", "The remaining notes are on the crystal's structure and ground state.", "The ground state's bands, in r²SCAN, touch or overlap only slightly, and that functional can close a real gap."], "on_the_method": {"known_error": "In our tests on 27 semiconductors to which it gave under 1 eV, HSE06 missed the measured gap by 0.2 eV on average."}}, "run_times": {"this_property": ["HSE06 single point with band energies, 2 runs (8 atoms, 243 k-points): 11 s (bands at 3 k-points) and 23 s (bands at 2 k-points) on 16 vCPUs (AMD EPYC).", "HSE06 single point (8 atoms, 243 k-points): 16 s on 16 vCPUs (Intel Xeon).", "HSE06+SOC single point with band energies, 3 runs (8 atoms, 243 k-points): from 94 s to 2.3 min (both of those: bands at 3 k-points) on 16 vCPUs, summing to 5.8 min.", "Together these used 1.8 vCPU-hours."]}}